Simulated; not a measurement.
{"material": "amorphous Y₄₉Zr₃₀Hf₂₁ oxide", "nominal_atomic_percent": {"Hf": 7.62, "O": 63.7, "Y": 17.79, "Zr": 10.89}, "how_its_cells_were_made": "The learned potential PET-MAD-S 1.6 cooled 6 melts of about 101 atoms (starting temperature 4100 to 4500 K) at 90 to 98 K/ps, with its pressure corrected to DFT's, to 45% of their starting temperature, and then to 300 K in a few ps. VASP, in r²SCAN+rVV10 without spin, then relaxed each glass's atoms and volume at 0 K. Springs kept the hot anions from pairing. So fast a quench leaves more disorder than a real glass has, and the composition may really crystallise or unmix.", "cell": "Number 6 of 6. One cell's values scatter about the glass's.", "atoms_in_the_cell": {"Hf": 7, "O": 63, "Y": 18, "Zr": 11}, "structure": {"method": "A learned potential's quench, last relaxed in r²SCAN+rVV10 by our DFT code.", "cubic_cell_side_angstrom": 10.975, "positions_angstrom": {"Hf": [[0.61, 10.11, 0.25], [6.99, 7.27, 2.65], [7.03, 1.75, 8.54], [3.64, 2.99, 0.27], [6.57, 10.41, 3.24], [3.18, 0.39, 8.59], [8.77, 10.58, 6.21]], "O": [[5.79, 6.27, 4.14], [6.57, 8.53, 8.82], [10.67, 8.75, 1.51], [1.74, 6.81, 1.2], [0.23, 6.01, 3.71], [1.81, 1.88, 8.13], [8.69, 1.32, 5.13], [1.73, 9.91, 7.85], [10.89, 3.28, 2.98], [7.24, 0.75, 10.23], [2.88, 9.11, 4.44], [10.62, 0.33, 6.63], [5.49, 8.75, 6.13], [3.65, 6.88, 6.48], [4.18, 1.22, 10.25], [8.15, 9.63, 4.55], [2.15, 10.06, 1.79], [5.24, 6.03, 9.59], [10.74, 5.0, 1.09], [0.8, 5.92, 8.89], [6.34, 6.28, 7.36], [3.17, 7.59, 9.17], [7.17, 0.07, 7.27], [0.89, 7.42, 6.37], [8.0, 0.73, 2.63], [8.6, 3.9, 4.35], [8.49, 3.55, 1.17], [7.35, 3.48, 6.67], [6.35, 3.1, 3.07], [5.52, 8.69, 3.28], [5.83, 0.66, 4.74], [9.19, 8.77, 7.08], [10.5, 0.49, 10.18], [10.95, 9.29, 4.31], [1.41, 1.4, 4.81], [8.97, 6.11, 6.79], [8.4, 6.27, 1.43], [4.52, 9.91, 8.29], [3.4, 4.81, 1.34], [2.29, 10.63, 10.28], [3.65, 1.56, 1.83], [0.42, 8.54, 9.92], [8.73, 5.81, 9.54], [8.99, 1.93, 8.06], [5.73, 6.28, 1.47], [7.71, 9.06, 1.92], [5.19, 3.69, 5.3], [5.51, 3.56, 0.58], [2.58, 3.8, 3.85], [0.16, 3.9, 6.72], [6.97, 3.62, 9.23], [2.99, 6.47, 3.69], [8.69, 8.35, 10.14], [1.62, 3.05, 0.92], [5.1, 1.81, 7.71], [5.76, 0.0, 1.51], [10.92, 0.64, 1.71], [2.9, 4.24, 6.91], [8.44, 6.56, 3.95], [10.83, 3.21, 9.4], [3.4, 0.4, 6.36], [3.29, 3.95, 9.49], [4.74, 8.91, 0.25]], "Y": [[9.94, 7.51, 5.34], [7.24, 5.45, 5.57], [10.44, 2.6, 5.07], [6.93, 9.57, 10.76], [1.48, 8.2, 2.92], [3.33, 2.51, 5.66], [1.92, 5.65, 5.49], [10.27, 6.95, 0.04], [9.16, 4.25, 8.05], [1.5, 10.3, 5.71], [3.87, 6.81, 0.21], [10.43, 2.67, 0.6], [7.01, 5.13, 10.93], [9.57, 10.16, 2.79], [6.88, 1.98, 1.2], [5.12, 4.35, 8.01], [1.68, 1.61, 2.68], [4.74, 4.58, 3.11]], "Zr": [[4.32, 7.75, 4.71], [1.53, 4.1, 8.48], [1.54, 4.94, 2.17], [6.98, 2.49, 4.82], [1.43, 7.9, 8.33], [4.9, 7.69, 8.05], [10.85, 1.27, 8.44], [5.29, 10.67, 6.55], [8.19, 7.48, 8.37], [9.38, 4.92, 2.73], [3.84, 10.67, 0.76]]}}, "density": {"method": "The volume that VASP's r²SCAN+rVV10 gave after the learned potential's quench.", "known_error": "It was 4% from the measured density (root mean square) in 45 oxide glasses and dense films.", "g_per_cm3": 6.11}, "thermal_conductivity": {"method": "Calculated by the harmonic theory of Allen and Feldman, in r²SCAN+rVV10 without spin, by our plane-wave PAW DFT code. That relaxed the cell's atoms again at its volume, to 0.003 eV/Å, and found its force constants by perturbation theory, at 500 eV and Γ. They were interpolated to 4×4×4 wavevectors, with the long-ranged forces of the Born charges. A mode's diffusivity sums its couplings to the others by the heat flux, and we gave that sum's delta function a Gaussian's standard deviation of 1.1 meV, which is four spacings of the lower half of the modes. The modes have Bose–Einstein statistics, and the structure is frozen at every temperature. Anharmonicity, the long free paths of sound waves, any electrons' heat and a film's interfaces are left out.", "known_error": "It usually reads low, and it failed its check on films. For about 55 bulk oxide glasses at room temperature, it gave a median 0.8 of the measured value, and 0.65 to 1.1 for eight in ten. About a quarter of those were measured as diffusivities, which we multiplied by our own heat capacities. For 19 oxide and nitride films the median was 0.8 too, but that range was 0.5 to 1.6, and it predicted the changes between one laboratory's films no better than assuming none. In–Zn and In–Ga–Zn oxides read 0.45 to 0.75, and no oxide of Hf or Zr could be checked. Other temperatures are nearly unchecked, and the cold values can be much lower still, as Si₃N₄'s was at 100 K.", "at_300_k_w_per_m_k": 0.931, "along_x_y_and_z_at_300_k_w_per_m_k": [0.978, 0.911, 0.902], "by_temperature_w_per_m_k": {"100 K": 0.486, "150 K": 0.664, "200 K": 0.788, "250 K": 0.872, "300 K": 0.931, "400 K": 1.0, "500 K": 1.04, "600 K": 1.06}}, "dielectric_response": {"method": "Perturbation theory in r²SCAN+rVV10 by our DFT code, on a shifted 2×2×2 mesh, with the ions' part from the harmonic modes at Γ. One soft mode can dominate that part in a cell.", "known_error": "These weren't themselves checked against measurements. In 356 oxide cells both constants were a median 2% above those of a method in VASP, whose static constant erred by about 25% against measured oxides. That one was 1.6 to 1.8 times too high for five of nine films with much La or Zr, and only 0.4 to 0.6 of the four highest measured constants, those of Nb₂O₅, SrTa₂O₆, LaLuO₃ and a bismuth borate.", "electronic_dielectric_constant": 4.21, "static_dielectric_constant": 20.5, "mean_born_charges_e": {"Hf": 4.86, "O": -2.48, "Y": 3.83, "Zr": 4.86}}, "run_times": ["r²SCAN+rVV10 relaxation, perturbation theory with a field and Allen–Feldman sums in our DFT code (99 atoms): 676 s on 16 vCPUs (AMD EPYC)."]}